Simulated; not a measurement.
{"formula": "AgScSnSe3", "space_group": "Cmcm", "property": "relaxed structure and formation energy", "method": {"name": "r²SCAN", "program": "dft", "known_error": "On compounds other than oxides and halides in our tests, it missed measured formation enthalpies by 0.06 eV per atom and volumes by 1.6% on average. Its competing phases and elements may have used any of our builds. Put on one zero, their energies agreed within 0.13 meV per atom in nine of ten, but about one magnetic run in fifty ended in another state."}, "notes": ["The values with spin–orbit coupling rest on a further run, with no atom moved. All the others leave it out.", "The hull is built from a list of measured and predicted phases of these elements, in the same method. Most of those were relaxed by a learned potential and then loosely by DFT, which in a few left the potential's cell as it was.", "In our tests the cohesive energies of 22 transition metals missed by 0.4 eV per atom on average, and a compound carries its elements' errors in proportion.", "A label such as Se1 counts that element's sites, in the structure's order.", "Our list of phases has no other structure of this formula, so none was compared.", "r²SCAN puts Cu's and Ag's filled d levels too high, so such a compound's gap is typically 0.6 to 1.1 eV too narrow, and can close."], "caution": "Some of these results are doubtful; see the notes after them.", "structure": {"cell": {"a": 3.925, "b": 14.35, "c": 10.698}, "sites": [["Ag", "4c", 0, 0.3345, 0.25], ["Sc", "4a", 0, 0, 0], ["Sn", "4c", 0, 0.6765, 0.25], ["Se", "4c", 0, 0.0422, 0.25], ["Se", "8f", 0, 0.371, 0.0195]], "relaxed_in": "r²SCAN", "before_relaxation": {"source": "a calculated one from the Open Quantum Materials Database", "space_group": "Cmcm", "cell": {"a": 3.98, "b": 13.47, "c": 10.356}, "sites": [["Ag", "4c", 0, 0.4628, 0.25], ["Sc", "4a", 0, 0, 0], ["Sn", "4c", 0, 0.7585, 0.25], ["Se", "4c", 0, 0.0927, 0.25], ["Se", "8f", 0, 0.3593, 0.0407]]}}, "values": {"formation_energy_eV_per_atom": -0.96, "energy_above_hull_meV_per_atom": 50, "cohesive_energy_eV_per_atom": 3.92, "band_gap_eV": 0.95, "gap_is_direct": false, "least_direct_gap_eV": 1.5, "density_g_per_cm3": 5.6, "volume_Å3_per_atom": 25.11, "magnetic_order": "none", "formation_energy_with_spin_orbit_eV_per_atom": -0.956, "band_gap_with_spin_orbit_eV": 0.93, "least_direct_gap_with_spin_orbit_eV": 1.45, "dimensions_of_bonding": 3, "is_polar": false, "nearest_neighbours_Å": {"Ag–Se": 2.52, "Sc–Se": 2.71, "Sn–Se": 2.75}, "neighbours": {"Ag": "2 Se at 2.52 Å (156° apart) and 2 Sn at 3.00 Å [2 more Se at 3.57 Å]", "Sc": "6 Se (4 at 2.71 and 2 at 2.74 Å) [ScSe₆ octahedron, angles 86 to 94°]", "Sn": "4 Se (2 at 2.75 and 2 at 2.96 Å) and 2 Ag at 3.00 Å [SnSe₄, all to one side, with angles of 81, 91 and 153°]", "Se1": "2 Sc at 2.74 Å and 2 Sn at 2.75 Å", "Se2": "1 Ag at 2.52 Å, 2 Sc at 2.71 Å and 1 Sn at 2.96 Å"}, "shortest_distances_of_other_pairs_Å": {"Ag–Ag": 3.93, "Sc–Sc": 3.93, "Sn–Sn": 3.93}, "lowest_mixture_of_other_formulas": [{"formula": "Sc2Se3", "space_group": "Fddd", "share_of_atoms": 0.417, "formation_energy_eV_per_atom": -1.97, "structure_is_from": "the Materials Project"}, {"formula": "SnSe", "space_group": "Pnma", "share_of_atoms": 0.3, "formation_energy_eV_per_atom": -0.455, "structure_is_from": "the Materials Project"}, {"formula": "Ag8SnSe6", "space_group": "Pmn2_1", "share_of_atoms": 0.25, "formation_energy_eV_per_atom": -0.212, "structure_is_from": "the Materials Project"}, {"formula": "Ag", "share_of_atoms": 0.033}], "energy_above_that_mixture_meV_per_atom": 50}, "notes_on_the_results": {"notes": ["DFT reaches this structure both by itself and after a learned potential has taken the relaxation's first steps. No distortion of lower symmetry was looked for, except any that an order of spins or orbitals brings, so the crystal may be unstable against one.", "The crystal's relaxation moved far from the starting structure.", "Through its 6 Se, Sc shares edges with 2 Sc and 4 Sn, and corners with 2 Sc (Sc–Se–Sc 155°). Through its 4 Se, Sn shares edges with 4 Sc, and corners with 2 Sn (Sn–Se–Sn 91°). That count leaves out Ag.", "The formation energy is relative to fcc Ag, hcp Sc (ferromagnetic in r²SCAN, unlike the real metal; the moments lower that metal by about 40 meV per Sc atom), grey Sn and trigonal Se.", "No moments survive from a start with parallel spins.", "The band gap is indirect, from Γ to a point near k = (0.5, 0.5, 0.46). The least direct gap lies at a point near k = (0, 0.65, 0). Here k is in the reciprocal axes of the conventional cell."]}, "run_times": {"relaxation_and_ground_state": ["The learned potential PET-MAD, first guess at the structure, which DFT may not use (12 atoms): 11 s on 4 vCPUs (Intel Xeon).", "r²SCAN single point, 4 runs (12 atoms): from 17 s (40 k-points) to 35 s (48 k-points, spin-polarised) on 4 vCPUs (Intel Xeon), summing to 1.8 min.", "r²SCAN relaxation, 3 runs (12 atoms, 48 k-points): from 17 s (2 steps) to 55 s (12 steps) on 4 vCPUs (Intel Xeon), summing to 1.8 min.", "r²SCAN single point with band energies (12 atoms, 96 k-points, bands at 100 k-points): 17 s on 16 vCPUs (Intel Xeon).", "r²SCAN single point with band energies, 2 runs (12 atoms, 96 k-points): 32 s (bands at 15 k-points) and 41 s (bands at 41 k-points) on 4 vCPUs (Intel Xeon).", "r²SCAN+SOC single point with band energies (12 atoms, 40 k-points, bands at 13 k-points): 32 s on 16 vCPUs (Intel Xeon).", "Together these used 33 vCPU-minutes."]}}